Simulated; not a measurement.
{"formula": "CuMnCl5", "space_group": "C2/c", "property": "magnetic ordering temperature, exchange couplings and magnons", "method": {"name": "r²SCAN+U+rVV10 (U = 3 eV on Cu and 1.7 eV on Mn) fit to collinear orders' energies, with a classical Monte Carlo", "program": "The DFT code and UppASD 6.0.2", "known_error": "On oxides and fluorides with a U it was mostly too low, and came within a quarter of the measured ordering temperature for 7 of 9 in our first test but only 1 of 11 in a second, where it gave 0.1 to 2 times the measured one, and it was far too high for a ferromagnetic iodide."}, "notes": ["These values belong to the calculated collinear order, which may well not be the real one, and another order would have others.", "The couplings are from the energies of collinear orders, with the relaxed crystal held. 19 runs were made, in cells of up to 28 atoms. The k-meshes have 72 to 144 points.", "The Curie–Weiss temperature is much rougher than an ordering temperature, and can have the wrong sign where couplings compete.", "With the same couplings, quantum spins S would have mean-field and Curie–Weiss temperatures (S + 1)/S times as large as these classical ones.", "With a U the couplings and magnons may still be too strong. Classical spins order too low, which can hide that in the temperature.", "The remaining notes are on the crystal's structure and ground state.", "In our tests on five chlorides and bromides, the gap in r²SCAN with a U was up to 1.5 eV too narrow.", "r²SCAN+U+rVV10 can choose the wrong magnetic order, or give one to a crystal that really has none.", "Where Cu is beyond divalent, the gap and the moments can be false: r²SCAN with a U gave both to LaCuO₃, whose films are paramagnetic metals (Wang et al., arXiv:2504.07369, 2025)."], "caution": "Some of these results are doubtful; see the notes after them.", "values": {"curie_temperature_K": null}, "structure": {"cell": {"a": 6.565, "b": 11.577, "c": 8.913, "beta": 110.61}, "sites": [["Cu", "4e", 0, 0.2317, 0.25], ["Mn", "4c", 0.25, 0.25, 0], ["Cl", "4e", 0, 0.8342, 0.25], ["Cl", "8f", 0.0361, 0.3591, 0.4472], ["Cl", "8f", 0.1654, 0.1013, 0.1382]], "relaxed_in": "r²SCAN+U+rVV10 (U = 3 eV on Cu and 1.7 eV on Mn)", "starting_structure": "a calculated one from the Alexandria database"}, "ground_state": {"method": "r²SCAN+U+rVV10", "program": "dft", "energy_above_hull_meV_per_atom": 60, "magnetic_order": "ferrimagnetic", "kind_of_order_is_decided_in_this_method": false}, "notes_on_the_results": {"notes": ["The fit is too poor for any of the figures below to be given as a value. Such a misfit comes from couplings of more than two spins, from orbitals that are filled differently in different orders, or from longer couplings than could be fitted.", "They are fitted to E = −Σ J e·e over pairs of unit vectors, so a positive J favours parallel spins. There are 7 couplings, out to 8.9 Å, which take in those of longer bonds. Of the couplings, 5 are too small to tell from none, and taken as none. The fit has no separate term for one bond within that reach, at 8.71 Å, so its coupling is either missing or taken in by others. The fit misses the energies by 1.4 meV per spin, where those energies span 18 meV per spin. The spins are Mn 5.2 μB, by the orders' net moments. In this method it is a metal, whose couplings can reach much further than these cells show, so the fit is rougher than an insulator's.", "The chief couplings in meV, each with the first atom's number of such neighbours: Mn–Mn +6.93 (2 at 4.51 Å), −1.57 (2 at 8.91 Å).", "All of one atom's couplings add up to: Mn +10.7 meV.", "Cooled in UppASD, the model ends in a spiral or canted state, 3.1 meV per spin below this order. That gain is 36.9% of the cooled state's energy. In that state the Mn–Mn pairs at 8.91 Å that are parallel in this order have a mean cosine of −1.00.", "In a classical Monte Carlo (UppASD) the cooled state orders at 22 K, against 66 K in mean field. That state isn't the collinear order that was calculated. In one direction its order has next to no stiffness, since its layers or chains are hardly coupled or since couplings cancel, and a lone layer or chain of such spins never quite orders. So the Monte Carlo's figure is only an estimate: the temperature at which the order spreads across the finite sample that was simulated, or across one of its layers. Whether and where the real crystal orders would depend on its anisotropy and on quantum fluctuations, which are left out. The Curie–Weiss temperature is +41 K.", "The remaining notes are on the crystal's structure and ground state.", "The magnetic order is undecided, since the lowest states are too close to rank with confidence."]}, "run_times": {"this_property": ["r²SCAN+U+rVV10 single point, 19 runs (spin-polarised): from 20 s (14 atoms, 144 k-points) to 2.2 min (28 atoms, 72 k-points) on 16 vCPUs (Intel Xeon), summing to 23 min.", "UppASD, classical Heisenberg Monte Carlo temperature scan with the model's ground state (2 spins and 4 couplings per cell, supercells of some thousands of spins): 69 s on 16 vCPUs (AMD EPYC).", "Together these used 6.6 vCPU-hours."]}}